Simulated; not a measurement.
{"step": "Ta(CO)3* → Ta(CO)2* + CO*", "face": "Al₃Ta(110)", "about": "Part of a network of reactions for the thermal atomic layer deposition of Al3Ta on itself. The slab was cut from the crystal at rev-vdW-DF2's lattice (a = 3.846, c = 8.550 Å), and is 8.1 Å thick, with its lowest 57% of atoms held and Al outermost. In rev-vdW-DF2 it had the lowest surface energy of 23 endings of 9 low-index faces that aren't polar, each in its smallest cell, at chemical potentials midway between those of the film's equilibria with its two neighbouring solids. In rev-vdW-DF2's tests of this slab with Cl, CO and an adatom, a finer k-mesh than the energies' moved an energy of adsorption by up to 0.01 eV (0.7%), a wider cell (where the site was the same) by 0.01 eV (0.6%), and more held layers by 0.04 eV (2.3%), where the percentages are of those energies' mean size.", "method": "Plane-wave PAW DFT in our DFT code. rev-vdW-DF2 made the structures and vibrations, from starts that learned potentials proposed, and r²SCAN+rVV10, optB88-vdW and RPBE are single points on those structures. optB88-vdW is close kin to rev-vdW-DF2, so their agreement shows little, and RPBE has no dispersion, so it binds large fragments too weakly. A star marks what is adsorbed. Each fragment is alone in its cell on a clean face, where a film that grows is crowded and rough. Energies are electronic, with no zero-point energy unless they say so. The slab is Al66Ta18, with its lowest 48 atoms held, in a cell of 1.40 nm² by 25 Å, with a dipole correction. Its k-mesh is 2×2 shifted for structures and 3×3 for energies, which are extrapolated from a Gaussian smearing of 0.2 eV. Each energy had a search for lower electronic states. rev-vdW-DF2's also tested for a magnet, and the other methods have spin only where it found one. Wavenumbers are with the slab held still, so by the reduced mass the stretch of a bond to one of its atoms is too low, by up to about half where that atom is much the lighter. Reactants and products are each at their lowest found, and apart, from runs that aren't among those timed here. Atoms count as bonded within 1.22 times the sum of their covalent radii plus 0.1 Å, and hollows of different stacking aren't told apart.", "search": "The learned potential PET-MAD began 18 scans and 40 guesses with the bonds half made, and refined the lowest, which it also tried at 24 other places. Another learned potential climbed from 32 copies of the lowest tops. DFT tried 1 of the lowest paths, and a lower one may exist. Moves between sites and conformers are taken to be faster than the step. One calculator jumped between all these structures, which is the likely cause of any warning on its trajectory's energy.", "known_errors": ["Against 15 barriers of small molecules on Ru, Rh, Ir and NiAl, derived from measurements (three are those of functionals that match molecular beams, one of them RPBE), the mean absolute error was 0.41 eV (46% of the mean size) in rev-vdW-DF2, 0.50 (55%) in r²SCAN+rVV10, 0.35 (39%) in optB88-vdW and 0.16 (18%) in RPBE. On average rev-vdW-DF2 put the 7 from the gas 0.56 eV (77%) too low, the 5 splittings on the surface 0.29 eV (31%) too low and the 3 recombinations 0.28 eV (22%) too high. In rev-vdW-DF2, 29 differences between them of over 0.2 eV (0.87 on average) were 58% off, and 86% had the right sign. So rev-vdW-DF2 missed our pass mark (0.2 eV and 25%, with differences under 50% off and 85% right in sign). RPBE met it. Trends between faces are barely tested. No measured case had a halogen, a precursor or a large ligand, or was on Mo or a silicide.", "In all 26 whole reactions that were checked against tabulated enthalpies (of metal halides, carbonyls and RuO₄), all four methods put the way from the gaseous precursor to the film too far uphill, by a mean 1.6 to 1.9 eV a molecule (47% to 57% of the mean size). Their spread doesn't show this error, and how it's shared among the steps is unknown.", "A random 162 steps were searched again on PET-MAD alone, about three times as hard and from another seed. In rev-vdW-DF2 its top was over 0.1 eV lower (about 14% of a typical barrier) in 24, and that much higher in 11. Only 10 of the lower ones were converged saddles that lead to the products, and those were at most 0.5 eV lower.", "As a test of the program alone, VASP made r²SCAN+rVV10 single points on the same structures for 1099 steps of smaller fragments without spin. Its barriers differed from our DFT code's by a mean 0.004 eV (0.6% of their mean size), and by at most 0.03."], "outcome": "The top is a saddle that was converged on DFT's forces, with a negative curvature along its mode. DFT relaxations from its two sides gave the structures before and after it. Those could stop at 0.05 eV/Å, so either may be a shelf and no true minimum.", "top_above_the_reactants_eV": {"rev-vdW-DF2": 1.48, "r²SCAN+rVV10": 1.56, "optB88-vdW": 1.52, "RPBE": 1.57, "range": "0.09 eV, 6% of their mean size (0.08 eV without RPBE)"}, "reaction_energy_eV": {"rev-vdW-DF2": 0.88, "r²SCAN+rVV10": 1.07, "optB88-vdW": 0.9, "RPBE": 1.03, "range": "0.19 eV, 20% of their mean size (0.19 eV without RPBE)", "signs": "agree"}, "rates": {"about": "By transition-state theory, at kT/h over the highest in free energy of the top and the two sides, with no tunnelling, diffusion or count of equivalent paths. Where two fragments meet, a constant is per site, and is to be multiplied by both coverages. The adsorbate's atoms vibrate harmonically on a rigid slab, with imaginary modes and those under 50 cm⁻¹ raised to that, which understates the entropy of what is loosely bound.", "°C": [200, 300, 400], "forward": {"rev-vdW-DF2_zero_point_change_to_the_top_eV": -0.04, "rev-vdW-DF2_prefactor_over_the_top_at_300_°C_per_s": "3.4e+12", "log10_rate_constant_per_s": {"rev-vdW-DF2": [-2.8, -0.1, 1.8], "r²SCAN+rVV10": [-3.7, -0.8, 1.2], "optB88-vdW": [-3.2, -0.4, 1.5], "RPBE": [-3.8, -0.9, 1.1], "range": [1.0, 0.8, 0.7], "range_without_RPBE": [0.9, 0.7, 0.6]}}, "backward": {"rev-vdW-DF2_zero_point_change_to_the_top_eV": -0.01, "rev-vdW-DF2_prefactor_over_the_top_at_300_°C_per_s": "1.9e+12", "log10_rate_constant_per_s": {"rev-vdW-DF2": [6.1, 7.2, 7.9], "r²SCAN+rVV10": [7.1, 8.0, 8.7], "optB88-vdW": [5.8, 6.9, 7.7], "RPBE": [6.6, 7.6, 8.3], "range": [1.3, 1.1, 1.0], "range_without_RPBE": [1.3, 1.1, 1.0]}}}, "in_rev-vdW-DF2": {"apart": {"Ta(CO)3*": "Ta to 5 Al", "Ta(CO)2*": "Ta to 4 Al and 1 Ta", "CO*": "C to 1 Ta"}, "along_the_path": {"before": {"eV_against_the_top_on_the_structures_mesh": -0.81, "parting_Ta1–C2_Å": 2.28, "bonded": "Ta to 5 Al and 1 Ta; C to 1 Ta"}, "top": {"eV_against_the_top_on_the_structures_mesh": 0.0, "parting_Ta1–C2_Å": 3.12, "bonded": "Ta to 5 Al and 1 Ta; C to 1 Ta"}, "after": {"eV_against_the_top_on_the_structures_mesh": -0.11, "parting_Ta1–C2_Å": 3.41, "bonded": "Ta to 5 Al and 2 Ta; C to 1 Ta"}}, "at_the_top": {"bonds_to_the_slab_Å": {"Ta1–Al(s)": [2.58, 2.77, 2.78, 2.78, 2.78], "Ta1–Ta(s)": [3.48], "C2–Ta(s)": [2.07]}, "own_bonds_Å": {"C2–O3": 1.19, "Ta1–C4": 2.08, "C4–O5": 1.17, "Ta1–C6": 2.08, "C6–O7": 1.17}, "bader_charge_e": -1.53, "bader_charges_e": {"Ta1": 0.38, "C2": 0.34, "O3": -1.14, "C4": 0.56, "O5": -1.11, "C6": 0.55, "O7": -1.11}, "work_function_eV": {"clean": 4.01, "with_it": 4.9}, "d_band_centre_of_the_bonded_atoms_when_clean_eV": 0.47, "largest_move_of_a_slab_atom_Å": 0.33, "wavenumbers_cm-1": "93i 34 50 53 74 82 101 112 125 296 358 363 369 398 399 408 436 452 1763 1847 1877", "structure_Å": "Ta1 0.00 0.00 1.20; C2 -3.12 0.00 1.04; O3 -3.39 0.00 2.19; C4 -0.07 -1.56 2.57; O5 -0.08 -2.40 3.39; C6 -0.05 1.56 2.57; O7 -0.05 2.40 3.38; Ta(s) -2.70 0.00 -0.99; Al(s) 0.04 0.00 -1.38; Al(s) 1.40 2.13 0.10; Al(s) -1.28 -2.23 0.14; Al(s) -1.28 2.22 0.14; Al(s) 1.40 -2.13 0.10"}}, "run_times": ["a search for a fragment's poses with the learned potential PET-MAD (91 atoms): 779 s on 16 vCPUs (AMD EPYC).", "a search for a step's saddles with the learned potential PET-MAD (91 atoms): 2,224 s on 16 vCPUs (Intel Xeon).", "rev-vdW-DF2 search for a saddle and its ends in our DFT code, with the learned potential PET-MAD choosing the steps, 2 runs (91 atoms): 344 to 1,396 s each on 16 vCPUs (Intel Xeon).", "rev-vdW-DF2 relaxation of a slab in our DFT code (84 atoms): 35 s on 16 vCPUs (AMD EPYC).", "rev-vdW-DF2 single point on a slab in our DFT code, with a search for lower electronic states, 3 runs (84 to 91 atoms): 18 to 240 s each on 16 vCPUs (AMD EPYC).", "r²SCAN+rVV10 single point on a slab in our DFT code, with a search for lower electronic states, 2 runs (84 to 91 atoms): 126 to 403 s each on 16 vCPUs (AMD EPYC, Intel Xeon).", "optB88-vdW single point on a slab in our DFT code, with a search for lower electronic states, 2 runs (84 to 91 atoms): 29 to 151 s each on 16 vCPUs (AMD EPYC, Intel Xeon).", "RPBE single point on a slab in our DFT code, with a search for lower electronic states, 2 runs (84 to 91 atoms): 28 to 40 s each on 16 vCPUs (AMD EPYC).", "searches for saddles and their ends with a learned potential, and not DFT (91 atoms): 36 s on one shared H100.", "rev-vdW-DF2 force constants of an adsorbate by finite differences in our DFT code, 2 runs (91 atoms): 341 to 1,045 s each on 16 vCPUs (AMD EPYC)."]}